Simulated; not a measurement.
{"formula": "Sr6NiRu2O12", "space_group": "C2/m", "property": "band gap", "method": {"name": "HSE06, without phonons or spin–orbit coupling", "program": "dft", "known_error": "In our tests on 44 magnetic insulators of 3d metals, HSE06 missed the measured gap, mostly an edge of absorption, by 0.7 eV on average, and was usually too wide."}, "notes": ["An atomic sphere holds only a third to three quarters of a 4d or 5d ion's spin.", "The remaining notes are on the crystal's structure and ground state.", "r²SCAN+U can choose the wrong magnetic order, or give one to a crystal that really has none."], "caution": "Some of these results are doubtful; see the notes after them.", "values": {"band_gap_eV": 2.22, "gap_type": null, "least_direct_gap_eV": null, "sizes_of_the_largest_moments_within_atomic_spheres_μB": {"Ni": 1.7, "Ru": 1.55, "O": 0.19}}, "structure": {"cell": {"a": 16.538, "b": 5.517, "c": 6.882, "beta": 113.59}, "sites": [["Sr", "4i", 0.112, 0, 0.7089], ["Sr", "4i", 0.2075, 0, 0.2907], ["Sr", "4i", 0.4516, 0, 0.7127], ["Ni", "2a", 0, 0, 0], ["Ru", "4i", 0.3339, 0, 0.0009], ["O", "4e", 0.25, 0.25, 0], ["O", "4i", 0.0561, 0, 0.3305], ["O", "4i", 0.2805, 0, 0.683], ["O", "4i", 0.3855, 0, 0.3162], ["O", "8j", 0.0859, 0.2581, 0.0001]], "relaxed_in": "r²SCAN+U (U = 2.4 eV on Ni)", "starting_structure": "a guess, made by putting other elements into another crystal's structure, and relaxing or resizing it with learned potentials"}, "ground_state": {"method": "r²SCAN+U", "program": "dft", "energy_above_hull_meV_per_atom": 0, "band_gap_eV": 1.29, "magnetic_order": "antiferromagnetic"}, "notes_on_the_results": {"notes": ["Whether the gap is direct is left open, since the calculated cell, of 42 atoms, is nearly 6 copies of a smaller one, whose bands it folds together.", "HSE06 can hold up moments and open a false gap in a compound of a 4d or 5d metal that is really a metal, as many ruthenates and molybdates are.", "The remaining notes are on the crystal's structure and ground state.", "The ground state leaves out spin–orbit coupling, which is strong on Ru, and can change or remove the moments, and with them the order and any gap."]}, "run_times": {"this_property": ["HSE06 single point with band energies (42 atoms, 24 k-points, bands at 5 k-points, spin-polarised): 2.1 min on 32 vCPUs (AMD EPYC)."]}}